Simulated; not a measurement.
{"formula": "Mg2P2Se6", "space_group": "R-3", "property": "point defect", "of": {"defect": "P vacancy"}, "method": {"name": "r²SCAN+rVV10 supercell at one k-point, searched from several starting structures in PBEsol, corrected for its size, and set against HSE06's band edges", "program": "VASP 6.6.1, with our DFT code for the band edges and the permittivity, and pydefect 0.10.1 for the correction", "known_error": "This sort of defect wasn't checked systematically, but donors' levels deeper than 0.1 eV were 0.4 eV from measured ones on average, and anion vacancies' 0.6 eV; formation energies were 0.5 eV off for Schottky and Frenkel pairs, nearly all in halides, and a like calculation of neutral oxygen vacancies was 0.8 eV off."}, "notes": ["Charges from +3 to −3 were calculated, in a supercell of 50 atoms whose images lie 10.0 Å apart. There, at one mean-value k-point, away from Γ, VASP relaxed 23 defect structures with PBEsol, and then, with r²SCAN+rVV10, the best at each charge that the defect held. A relaxation stops, often at its first step in the second functional, once it is predicted to gain under 4 meV more in the first or 8 meV in the second, and that gain is counted. One that runs out of steps may have up to 50 meV left. The size correction (after Kumagai and Oba) uses a static permittivity of 5.0 to 10.5 by axis.", "The remaining notes are on the crystal's structure and ground state.", "The gap in r²SCAN+rVV10 is typically 20 to 30% too narrow, by our tests."], "caution": "Some of these results are doubtful; see the notes after them.", "structure": {"cell": {"a": 6.394, "c": 20.234}, "sites": [["Mg", "6c", 0, 0, 0.1678], ["P", "6c", 0, 0, 0.4451], ["Se", "18f", 0.0016, 0.3384, 0.2514]], "relaxed_in": "r²SCAN+rVV10", "starting_structure": "a measured one from the Crystallography Open Database"}, "values": {"host_band_gap_eV": 3.01, "stable_charges": [1, 0, -1, -3], "transition_levels": [{"charges": "+1/0", "above_valence_band_eV": 1.69, "below_conduction_band_eV": 1.31}, {"charges": "0/-1", "above_valence_band_eV": 1.94, "below_conduction_band_eV": 1.07}, {"charges": "-1/-3", "above_valence_band_eV": 2.29, "below_conduction_band_eV": 0.72}], "formation_energy_with_fermi_level_at_valence_band_top_eV": {"+1": 0.51, "0": 2.2, "-1": 4.14, "-2": 6.75, "-3": 8.72}, "formation_energy_with_fermi_level_in_mid_gap_eV": 2.01, "growth_for_these_energies": {"favours_the_defect": "most", "chemical_potentials_from_elements_at_0_K_eV": {"P": -0.63}, "in_equilibrium_with": ["elemental Se", "solid MgSe₂ from the Materials Project"]}, "opposite_growth": {"chemical_potentials_from_elements_at_0_K_eV": {"P": 0.0}, "in_equilibrium_with": ["elemental P"], "adds_to_formation_energy_eV": 0.63}, "unpaired_electrons": {"+1": 0, "0": 1, "-1": 0, "-3": 0}, "capture_of_a_carrier": {"charge_before": 0, "captures": "hole", "zero_phonon_line_eV": 1.69, "relaxation_energy_eV": 0.51, "mean_phonon_energy_meV": 23, "huang_rhys_factor": 22.4, "classical_barrier_to_nonradiative_capture_eV": 0.68, "emission_peak_if_radiative_eV": 1.18, "emission_width_at_300_K_eV": 0.4}}, "ground_state": {"method": "r²SCAN+rVV10", "program": "our DFT code", "energy_above_hull_meV_per_atom": 0, "magnetic_order": "none"}, "notes_on_the_results": {"notes": ["Aligned by the mean electrostatic potential, HSE06's valence-band top lies 0.33 eV below r²SCAN+rVV10's, and its conduction-band bottom 0.24 eV above r²SCAN+rVV10's, whose gap is 2.44 eV with the supercell's settings. Unless it is said below, a deep level stays put while those edges move, so its depth changes by that edge's shift.", "The level (−1/−3) takes more than one electron at once (negative U), and there the charge −2 lies 0.32 eV higher.", "At a charge of +1, one Se atom nearby moves 2.0 Å, into the empty site, and then has 2 Se at 2.34 Å and 1 P at 2.39 Å. At a charge of 0, with one unpaired electron and 85% of the atoms' spin on three Se, one Se atom nearby moves 1.9 Å, into the empty site, and then has 1 P at 2.34 Å and 2 Se at 2.46 to 2.54 Å. At a charge of −1, its 3 nearest Se (at first 2.19 Å away) move by up to 0.9 Å outwards and 0.7 Å inwards, and its nearest P (at first 2.22 Å away) moves about 0.35 Å inwards. At a charge of −3, one P atom nearby moves 1.1 Å, to lie between two empty sites, and then has 6 Se at 2.45 to 2.48 Å.", "At a charge of 0 the defect can capture a hole from the valence-band top, which frees 1.69 eV. The atoms then move, by 4.8 amu^½ Å in mass-weighted distance, and give 0.51 eV to phonons, so the emission peaks at 1.18 eV. Of that relaxation, 0.07 eV is the correction for the cell's size, mostly for the ions' polarisation beyond it. The motion and its forces are only those within the cell. By the forces that set off that motion, the phonons' mean energy is 23 meV, and so the Huang–Rhys factor is 22. That makes the band 0.26 eV wide at half its height in the cold, and 0.40 eV at 300 K. The two states' parabolas cross 0.68 eV up, which is the classical barrier to capture without light. Any error in HSE06's gap passes into these energies. Stiff modes rule the phonons' mean energy, so the Huang–Rhys factor is a lower bound. In our tests in GaN, this method's emission peaks were 0.15 to 0.9 eV too low.", "With the Fermi level at the valence-band top, the formation energy is 1.77 eV at a charge of +3 and 1.83 eV at +2. By these runs those charges are never stable, and in a larger cell the defect may not keep them.", "With the Fermi level less than 0.10 eV below the conduction-band bottom its energy is below zero, so it would form until it had pushed the Fermi level back.", "The size correction reaches 2.7 eV, so the energy at a charge of −3 is less sure. At a charge of +1 and 0 it has in effect become Se on P's site beside a vacancy of Se. No barrier to that change was calculated, so a plain vacancy may persist, with other levels. Only the nearest neighbours are listed, so longer bonds may be left out. HSE06 often makes so wide a gap too narrow, by a few tenths of an eV or, in the widest, by over 2 eV, so levels may lie further from one edge or both than is given, and one just inside the true gap may be missed. The edges' error also passes into the formation energies of charged states, and of those with a shallow or localised carrier."]}, "run_times": {"this_property": ["Our DFT code, r²SCAN single point, 2 runs (10 atoms): 6 s (50 k-points) and 24 s (196 k-points) on 4 vCPUs (Intel Xeon).", "Our DFT code, r²SCAN single point with band energies, 4 runs (10 atoms): from 7 s (50 k-points, bands at 45 k-points) to 22 s (50 k-points, bands at 65 k-points) on 4 vCPUs, summing to 48 s.", "Our DFT code, HSE06 single point with band energies (10 atoms, 50 k-points, bands at 4 k-points): 74 s on 16 vCPUs (AMD EPYC).", "Our DFT code, r²SCAN DFPT Γ-point phonons, permittivity and Born charges with their ground state (10 atoms, 81 k-points, further k-points of its own for the field's response): 52 s on 16 vCPUs (AMD EPYC).", "pydefect, finite-size charge corrections, 28 runs: 2 to 4 s each on 4 vCPUs (AMD EPYC), summing to 74 s.", "Its runs, timed or not, include those on the perfect crystal, and any on an element, but not those behind its hull of competing phases."]}}